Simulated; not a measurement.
{"formula": "CuAsCl", "space_group": "R-3m", "property": "relaxed structure and formation energy", "method": {"name": "r²SCAN+rVV10", "program": "dft", "known_error": "On layered crystals in our tests, it missed measured formation enthalpies by 0.08 eV per atom and volumes by 1.9% on average. Its competing phases and elements may have used any of our builds. Put on one zero, their energies agreed within 0.13 meV per atom in nine of ten, but about one magnetic run in fifty ended in another state."}, "notes": ["The hull is built from a list of measured and predicted phases of these elements, in the same method. Most of those were relaxed by a learned potential and then loosely by DFT, which in a few left the potential's cell as it was.", "In our tests the cohesive energies of 22 transition metals missed by 0.4 eV per atom on average, and a compound carries its elements' errors in proportion.", "The formation energy is relative to fcc Cu, grey As and Cl₂ molecules.", "r²SCAN binds monovalent Cu in halides too weakly against divalent Cu and the metal, by 0.3 to 0.5 eV for each Cu atom in our tests against measurement. So it makes the real CuCl, CuBr and CuI unstable, and halides with less Cu too stable.", "r²SCAN+rVV10 puts Cu's and Ag's filled d levels too high, so such a compound's gap is typically 1 to 2 eV too narrow, and can close."], "caution": "Some of these results are doubtful; see the notes after them.", "values": {"formation_energy_eV_per_atom": -0.459, "energy_above_hull_meV_per_atom": 8, "cohesive_energy_eV_per_atom": 3.29, "band_gap_eV": 0.29, "gap_is_direct": true, "least_direct_gap_eV": 0.29, "density_g_per_cm3": 4.66, "volume_Å3_per_atom": 20.65, "magnetic_order": "none", "dimensions_of_bonding": 2, "is_polar": false, "nearest_neighbours_Å": {"Cu–As": 2.29, "Cu–Cl": 2.3}, "neighbours": {"Cu": "1 As at 2.29 Å and 3 Cl at 2.30 Å [CuAsCl₃ tetrahedron, angles 106 to 113°]", "As": "1 Cu at 2.29 Å and 3 As at 2.51 Å", "Cl": "3 Cu at 2.30 Å"}, "shortest_distances_of_other_pairs_Å": {"Cu–Cu": 3.67}, "lowest_mixture_of_other_formulas": [{"formula": "CuAs2Cl", "space_group": "R3m", "share_of_atoms": 0.667, "formation_energy_eV_per_atom": -0.366, "structure_is_from": "our own calculations"}, {"formula": "Cu3Cl4", "space_group": "I-42m", "share_of_atoms": 0.292, "formation_energy_eV_per_atom": -0.725, "structure_is_from": "OQMD"}, {"formula": "Cu", "share_of_atoms": 0.042}], "energy_above_that_mixture_meV_per_atom": -3}, "structure": {"cell": {"a": 3.671, "c": 31.851}, "sites": [["Cu", "6c", 0, 0, 0.0738], ["As", "6c", 0, 0, 0.1456], ["Cl", "6c", 0, 0, 0.3791]], "relaxed_in": "r²SCAN+rVV10", "before_relaxation": {"source": "a calculated one from the Alexandria database", "space_group": "C2/m", "cell": {"a": 6.307, "b": 3.828, "c": 11.517, "beta": 96.69}, "sites": [["Cu", "4i", 0.1472, 0, 0.2373], ["As", "4i", 0.1575, 0, 0.4411], ["Cl", "4i", 0.4766, 0, 0.1633]]}}, "notes_on_the_results": {"notes": ["DFT reaches this structure both by itself and after a learned potential has taken the relaxation's first steps. No distortion of lower symmetry was looked for, except any that an order of spins or orbitals brings, so the crystal may be unstable against one.", "With a gap as narrow as this crystal's, r²SCAN+rVV10 can put the wrong valley lowest, as it does in Ge.", "The crystal's relaxation began in space group C2/m with 6 atoms in the primitive cell, and ended within 0.03 Å of the higher symmetry of space group R-3m.", "Through its 1 As and 3 Cl, Cu shares corners with 6 Cu (Cu–Cl–Cu 106°).", "The strongest bonds, judged by their lengths, form layers, and the shortest contact between those is Cl–Cl at 3.61 Å.", "The crystal lies 8 meV per atom above another structure of this formula, one from our own calculations in space group P-3m1. That structure has a formation energy of −0.467 eV per atom and 20.7 Å³ per atom, and is listed with 6 atoms in its primitive cell. On its own mesh of k-points, that structure's gap is 0.5 eV in r²SCAN+rVV10 (a full calculation, which looks between those k-points, may find it up to 1 eV narrower, or closed).", "No lower state came from starting with parallel or opposed spins.", "The band gap is direct, at the zone-boundary point k = (0, 0, 1.5). Here k is in the reciprocal axes of the conventional cell."]}, "run_times": {"relaxation_and_ground_state": ["The learned potential PET-MAD, first guess at the structure, which DFT may not use (6 atoms): 12 s on 4 vCPUs (AMD EPYC).", "r²SCAN+rVV10 single point, 7 runs (6 atoms): from 5 s (64 k-points, spin-polarised) to 16 s (384 k-points) on 4 vCPUs, summing to 63 s.", "r²SCAN+rVV10 relaxation, 5 runs (6 atoms): from 7 s (72 k-points, 4 steps) to 31 s (300 k-points, 9 steps) on 4 vCPUs (Intel Xeon 6975P-C), summing to 83 s.", "r²SCAN+rVV10 single point with band energies, 2 runs (6 atoms, 192 k-points): 7 s (bands at 5 k-points) and 17 s (bands at 276 k-points) on 4 vCPUs (Intel Xeon 6975P-C).", "Together these used 12 vCPU-minutes."]}}